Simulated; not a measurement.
{"formula": "Ca3TeO6", "space_group": "R-3", "property": "phonon spectrum", "method": {"name": "harmonic phonons by finite displacements in r²SCAN", "program": "The DFT code for the forces and phonopy 4.13 for the interpolation, with our own scripts for the force constants and sums", "known_error": "In our tests of r²SCAN on insulators without moments, the highest optical frequency at Γ, without any longitudinal shift, was typically 1.3% from the measured one (91 crystals) and the entropy at 298 K 1.2% (62), with nine in ten within about 6 and 4%, but one soft polar mode was 30% too low."}, "notes": ["The force constants are from frozen waves at 4 distinct wavevectors, on a superlattice that is at least 13 Å across.", "The LO–TO splitting is from Born charges and ε∞ found by perturbation theory with r²SCAN.", "The optical frequencies at Γ are without the shift of the longitudinal modes.", "The sums over the modes are given whether or not the crystal survives to each temperature, and leave out anharmonicity and thermal expansion.", "An instability between the calculated wavevectors could be missed, as could a weak one to a uniform strain.", "The Debye temperature is that of a Debye spectrum with the same mean frequency, and can lie far from the usual one, which rests on the sound waves.", "The dispersion's lines are in the reciprocal axes of the conventional cell, and run from Γ up to the wave that doubles the primitive cell. A point with * is interpolated, which is least sure for the lowest branches, and can make a real mode imaginary. At ζ = 0 the longitudinal modes have their shift for that direction.", "Wavevectors q are in the reciprocal axes of the conventional cell.", "The values leave out spin–orbit coupling.", "The remaining notes are on the crystal's structure and ground state.", "The gap in r²SCAN is typically 20 to 30% too narrow, by our tests."], "structure": {"cell": {"a": 9.392, "c": 11.05}, "sites": [["Ca", "18f", 0.0389, 0.2684, 0.2085], ["Te", "3a", 0, 0, 0], ["Te", "3b", 0, 0, 0.5], ["O", "18f", 0.0262, 0.1767, 0.8955], ["O", "18f", 0.0287, 0.1863, 0.4047]], "relaxed_in": "r²SCAN", "starting_structure": "a calculated one from the Open Quantum Materials Database"}, "values": {"has_imaginary_modes": false, "highest_frequency_cm-1": 725, "optical_frequencies_at_gamma_cm-1": [129, 135, 135, 171, 171, 186, 186, 191, 204, 207, 220, 220, 226, 234, 234, 239, 246, 246, 258, 258, 269, 269, 275, 278, 306, 306, 311, 329, 329, 338, 346, 346, 350, 405, 410, 410, 418, 428, 428, 429, 458, 458, 464, 464, 467, 588, 589, 589, 619, 619, 632, 632, 639, 639, 643, 704, 716], "highest_longitudinal_frequency_at_gamma_cm-1": 725, "frequencies_at_zone_boundary_cm-1": {"q = (1/2, 0, 1/2)": [80, 82, 92, 98, 137, 143, 164, 164, 174, 186, 189, 199, 204, 208, 214, 219, 230, 235, 244, 247, 253, 256, 260, 263, 270, 276, 289, 290, 314, 320, 331, 336, 338, 348, 350, 353, 411, 415, 418, 419, 425, 434, 454, 454, 457, 460, 485, 489, 581, 589, 604, 615, 619, 625, 631, 640, 686, 695, 711, 720], "q = (0, 1/2, 1)": [92, 103, 109, 112, 127, 138, 158, 163, 170, 184, 184, 197, 200, 203, 218, 224, 229, 237, 242, 249, 256, 259, 260, 262, 278, 281, 286, 292, 300, 308, 323, 327, 336, 346, 350, 355, 409, 417, 420, 424, 424, 436, 440, 454, 462, 471, 484, 495, 570, 579, 603, 621, 623, 630, 632, 643, 686, 699, 709, 721], "q = (0, 0, 3/2)": [119, 119, 120, 120, 121, 143, 158, 158, 163, 163, 165, 193, 208, 208, 224, 224, 240, 241, 246, 246, 259, 259, 263, 267, 267, 280, 280, 287, 297, 308, 324, 324, 336, 336, 354, 368, 403, 405, 415, 415, 416, 416, 466, 477, 477, 479, 479, 480, 576, 576, 590, 590, 622, 657, 657, 669, 669, 679, 712, 722]}, "dispersion_cm-1": {"(ζ, 0, 0)": {"ζ = 0": [0, 0, 0, 129, 135, 135, 171, 173, 186, 186, 191, 204, 207, 220, 220, 226, 234, 234, 239, 246, 255, 258, 258, 269, 275, 278, 298, 306, 306, 311, 329, 330, 338, 346, 347, 350, 405, 410, 418, 428, 428, 429, 458, 458, 463, 464, 467, 502, 588, 589, 589, 619, 631, 632, 639, 639, 643, 704, 716, 721], "ζ = 3/4*": [92, 98, 105, 116, 143, 146, 151, 155, 169, 176, 186, 193, 195, 208, 218, 221, 232, 236, 246, 249, 255, 256, 264, 269, 275, 278, 282, 297, 299, 311, 325, 329, 338, 345, 350, 357, 410, 415, 415, 417, 421, 432, 450, 458, 467, 470, 482, 491, 576, 584, 597, 603, 617, 638, 645, 651, 685, 689, 712, 721], "ζ = 3/2": [92, 103, 109, 112, 127, 138, 158, 163, 170, 184, 184, 197, 200, 203, 218, 224, 229, 237, 242, 249, 256, 259, 260, 262, 278, 281, 286, 292, 300, 308, 323, 327, 336, 346, 350, 355, 409, 417, 420, 424, 424, 436, 440, 454, 462, 471, 484, 495, 570, 579, 603, 621, 623, 630, 632, 643, 686, 699, 709, 721]}, "(ζ, ζ, 0)": {"ζ = 0": [0, 0, 0, 129, 135, 135, 171, 173, 186, 186, 191, 204, 207, 220, 220, 226, 234, 234, 239, 246, 255, 258, 258, 269, 275, 278, 298, 306, 306, 311, 329, 330, 338, 346, 347, 350, 405, 410, 418, 428, 428, 429, 458, 458, 463, 464, 467, 502, 588, 589, 589, 619, 631, 632, 639, 639, 643, 704, 716, 721], "ζ = 1/3*": [78, 86, 108, 118, 138, 142, 153, 158, 171, 181, 190, 197, 203, 205, 212, 222, 227, 236, 245, 247, 254, 260, 262, 272, 276, 281, 286, 293, 297, 315, 328, 331, 338, 347, 350, 353, 408, 416, 417, 421, 424, 439, 443, 453, 461, 471, 481, 497, 575, 582, 602, 615, 624, 627, 633, 646, 679, 702, 709, 721], "ζ = 1/2": [92, 103, 109, 112, 127, 138, 158, 163, 170, 184, 184, 197, 200, 203, 218, 224, 229, 237, 242, 249, 256, 259, 260, 262, 278, 281, 286, 292, 300, 308, 323, 327, 336, 346, 350, 355, 409, 417, 420, 424, 424, 436, 440, 454, 462, 471, 484, 495, 570, 579, 603, 621, 623, 630, 632, 643, 686, 699, 709, 721]}, "(0, 0, ζ)": {"ζ = 0": [0, 0, 0, 130, 135, 135, 171, 171, 186, 186, 191, 204, 207, 220, 220, 226, 234, 234, 246, 246, 250, 258, 258, 269, 269, 278, 298, 306, 306, 311, 329, 329, 338, 346, 346, 358, 410, 410, 418, 428, 428, 429, 458, 458, 463, 464, 464, 481, 589, 589, 611, 619, 619, 632, 632, 639, 639, 704, 716, 725], "ζ = 3/4*": [73, 73, 105, 121, 138, 138, 159, 159, 175, 185, 185, 196, 196, 196, 209, 231, 231, 244, 244, 246, 256, 256, 264, 270, 270, 276, 296, 296, 296, 312, 329, 329, 343, 343, 347, 358, 414, 414, 416, 421, 421, 430, 452, 459, 459, 477, 477, 479, 582, 582, 603, 603, 615, 634, 634, 667, 667, 693, 715, 720], "ζ = 3/2": [119, 119, 120, 120, 121, 143, 158, 158, 163, 163, 165, 193, 208, 208, 224, 224, 240, 241, 246, 246, 259, 259, 263, 267, 267, 280, 280, 287, 297, 308, 324, 324, 336, 336, 354, 368, 403, 405, 415, 415, 416, 416, 466, 477, 477, 479, 479, 480, 576, 576, 590, 590, 622, 657, 657, 669, 669, 679, 712, 722]}}, "density_of_states": {"bin_width_cm-1": 40, "percent_of_modes": [0, 1, 5, 6, 8, 10, 12, 7, 10, 0, 10, 7, 3, 0, 4, 7, 3, 4, 1]}, "mean_frequency_cm-1": 357, "mean_frequency_by_element_cm-1": {"Ca": 239, "Te": 258, "O": 432}, "debye_temperature_of_the_mean_frequency_K": 684, "widest_gap_cm-1": 68, "branch_groups": [{"branches": 36, "range_cm-1": [0, 368], "kinetic_energy_percent": {"Ca": 48, "O": 40, "Te": 12}}, {"branches": 12, "range_cm-1": [403, 502], "kinetic_energy_percent": {"O": 85}}, {"branches": 12, "range_cm-1": [570, 725], "kinetic_energy_percent": {"O": 94}}], "zero_point_energy_meV_per_atom": 66.3, "vibrational_free_energy_meV_per_atom": {"50 K": 66, "100 K": 65, "200 K": 57, "298 K": 42, "600 K": -40, "1000 K": -205}, "vibrational_entropy_J_per_K_mol_atoms": {"50 K": 0.7, "100 K": 3.6, "200 K": 11.3, "298 K": 18.2, "600 K": 33.2, "1000 K": 45.4}, "isochoric_heat_capacity_J_per_K_mol_atoms": {"50 K": 1.9, "100 K": 7.1, "200 K": 15.1, "298 K": 19.2, "600 K": 23.2, "1000 K": 24.3}, "isochoric_specific_heat_at_298_K_J_per_g_K": 0.558, "mean_on_site_force_constant_N_per_m": {"Ca": 152, "Te": 742, "O": 203}, "rms_displacement_along_one_axis_at_298_K_Å": {"Ca": 0.075, "Te": 0.058, "O": 0.082}, "rms_displacement_along_one_axis_at_0_K_Å": {"Ca": 0.045, "Te": 0.029, "O": 0.056}, "rms_displacement_by_axis_at_298_K_Å": {"Ca": {"c": 0.079, "perpendicular to c": 0.073}, "Te": {"c": 0.061, "perpendicular to c": 0.057}, "O": {"c": 0.085, "perpendicular to c": 0.081}}}, "ground_state": {"method": "r²SCAN", "program": "dft", "energy_above_hull_meV_per_atom": 0, "magnetic_order": "none"}, "notes_on_the_results": {"notes": ["The zone's boundary is listed only where a wave doubles the cell. The softest mode there has 39% of its kinetic energy on Te, 36% on Ca and 25% on O."]}, "run_times": {"this_property": ["r²SCAN single point, 23 runs (20 atoms, 32 k-points): 12 to 18 s each on 4 vCPUs (AMD EPYC), summing to 5.6 min.", "r²SCAN single point, 73 runs (40 atoms, 16 k-points): 10 to 16 s each on 16 vCPUs (AMD EPYC), summing to 16 min.", "r²SCAN DFPT permittivity and Born charges with their ground state (20 atoms, 32 k-points, further k-points of its own for the field's response): 12 s on 16 vCPUs (AMD EPYC).", "phonopy, phonon spectrum and thermal properties from given force constants (20 atoms): 4 s on 4 vCPUs (AMD EPYC).", "phonopy, phonon density of states from given force constants (20 atoms): 3 s on 4 vCPUs (AMD EPYC).", "phonopy, phonon dispersion from given force constants (20 atoms): 3 s on 4 vCPUs (AMD EPYC).", "Together these used 4.7 vCPU-hours."]}}